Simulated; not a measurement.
{"material": "amorphous Sc₀.₉Lu₀.₁O₁.₅ on GaN", "family": "amorphous insulators on GaN and silicon carbide", "design": {"channel": "GaN", "host": "Sc", "guest": "Lu", "share": 0.1, "nitrogen": 0}, "what": "one cell of amorphous Sc₀.₉Lu₀.₁O₁.₅", "formula": "Lu4Sc38O63", "method": "Quenched from the melt with the learned potential PET-MAD, which also gave the vibrations, and relaxed with its cell in r²SCAN (our DFT code). The gap with vibrations is from one snapshot, so its difference from the gap at rest is noisy. A gap is at Γ. It passes over one filled level for every 20 anions, and up to as many empty ones that are spread over fewer than ten atoms. Our DFT code is version 0.2.0, and VASP is version 6.6.1, in our patched build r10. PET-MAD gives forces in two ways, as the gradient of its energy and by a quicker direct prediction, which needn't agree with it. This cell was quenched with the gradient, and the glasses in the method's own check against measurements with the direct forces. The optical permittivity is from r²SCAN in VASP.", "check_against_measurements": {"summary": "Barriers for holes were compared with 18 photoemission values from three groups, mostly of simple oxides on GaN. A change of insulator within one group's values was 0.63 eV off, against 1.03 eV for predicting no change, but among the metal oxides alone it was hardly better than predicting no change. Barriers for electrons failed the same check (1.6 eV off, no better than no change), and oxynitrides, the interface's own dipole and the other properties are unchecked.", "properties": {"barrier for holes": {"bar": "missed, with an error in a change of 0.63 eV, where 0.5 was allowed and predicting no change gives 1.03", "least_change_taken_as_resolved": "0.65 eV"}}, "failed": {"barrier for electrons": "an error in a change of 1.63 eV, against a bar of 0.50 and 1.60 for predicting no change"}}, "known_limit": "Against 12 measured cases on GaN and SiC, ten of this method's conduction edges were within about 0.8 eV, as often high as low. MgO's was about 3 eV too low, and that of an oxide of Al and Ti 1.5 eV too high. So a change in the barrier for electrons between insulators was no better than predicting none.", "caveats": ["By our own rule, a cell is partly crystallised if its cations' strongest Bragg peak is over half a perfect crystal's. Glassy ones have 0.15 to 0.4 of it, and some lie between.", "The hybrid's gaps of these glasses can miss those of real films by about 2 eV either way. Silica's is 9.9 eV against a measured 8.9 (Afanas'ev and Stesmans, 2000), and MgO's barriers on GaN are 2.3 eV for holes and 0.1 for electrons, against a measured 1.2 and 2.8 (Supardan and colleagues, 2019)."], "quench_ps": 14.4, "partly_crystallised": false, "density_g_cm3": 4.431, "optical_permittivity_zz": 4.222, "gap_ev": {"r2scan": 4.196, "hse06": 5.441, "dielectric_dependent_pbe0": 6.072, "dielectric_dependent_pbe0_with_vibrations": 5.821}, "cations": {"Lu": {"anions_around": 7.25, "median_bond_angstrom": 2.266}, "Sc": {"anions_around": 5.842, "median_bond_angstrom": 2.108}}, "largest_force_left_ev_angstrom": 0.02, "structure_from_learned_potential": {"lattice_angstrom": [[10.87, 0.0, 0.0], [0.0, 10.87, 0.0], [0.0, 0.0, 10.87]], "sites_fractional": [["O", 0.5126, 0.728, 0.6054], ["Sc", 0.5761, 0.2535, 0.0717], ["O", 0.6439, 0.1108, 0.9591], ["O", 0.2768, 0.0169, 0.2313], ["O", 0.0125, 0.6601, 0.5526], ["O", 0.4962, 0.8644, 0.3545], ["Sc", 0.6042, 0.008, 0.371], ["Sc", 0.8476, 0.1915, 0.3145], ["Sc", 0.363, 0.1789, 0.2968], ["Sc", 0.4351, 0.5552, 0.1786], ["Sc", 0.1933, 0.6931, 0.2122], ["Sc", 0.1418, 0.5323, 0.6011], ["Sc", 0.6286, 0.4064, 0.3626], ["O", 0.4166, 0.2243, 0.9308], ["O", 0.3628, 0.7361, 0.1453], ["O", 0.1003, 0.0252, 0.6183], ["Sc", 0.655, 0.8811, 0.6826], ["O", 0.158, 0.2592, 0.9076], ["O", 0.7996, 0.7436, 0.3338], ["Sc", 0.9272, 0.8836, 0.9104], ["O", 0.1723, 0.4089, 0.4312], ["O", 0.4433, 0.3459, 0.3411], ["Sc", 0.8127, 0.1384, 0.8593], ["Lu", 0.0065, 0.3663, 0.8323], ["O", 0.937, 0.195, 0.4838], ["O", 0.5923, 0.852, 0.1166], ["O", 0.5632, 0.6225, 0.0396], ["O", 0.0405, 0.813, 0.767], ["O", 0.7945, 0.4932, 0.46], ["Sc", 0.3921, 0.6209, 0.7235], ["Sc", 0.9077, 0.0358, 0.5964], ["Sc", 0.6811, 0.7008, 0.1942], ["O", 0.7614, 0.0251, 0.2663], ["Sc", 0.8441, 0.3858, 0.0915], ["O", 0.2872, 0.9849, 0.7764], ["O", 0.3729, 0.9289, 0.9978], ["O", 0.1148, 0.7331, 0.0279], ["O", 0.7119, 0.0062, 0.533], ["Sc", 0.1194, 0.4114, 0.2479], ["O", 0.46, 0.3848, 0.1094], ["Sc", 0.3416, 0.3226, 0.7696], ["O", 0.2286, 0.1484, 0.4271], ["Sc", 0.6586, 0.5956, 0.6052], ["Sc", 0.9115, 0.6224, 0.4014], ["O", 0.0882, 0.8241, 0.2773], ["Sc", 0.1343, 0.1034, 0.7887], ["O", 0.8513, 0.8243, 0.1081], ["Lu", 0.0486, 0.1503, 0.0786], ["O", 0.3221, 0.7095, 0.8711], ["O", 0.018, 0.3863, 0.6227], ["Lu", 0.3294, 0.0514, 0.5834], ["O", 0.8202, 0.9679, 0.7664], ["O", 0.5006, 0.2784, 0.6954], ["Sc", 0.2198, 0.8671, 0.908], ["O", 0.7864, 0.566, 0.1075], ["O", 0.9985, 0.0652, 0.2526], ["O", 0.237, 0.5118, 0.1275], ["O", 0.7155, 0.2986, 0.2003], ["O", 0.2108, 0.259, 0.1738], ["O", 0.5698, 0.5545, 0.7785], ["Sc", 0.6041, 0.1644, 0.5858], ["O", 0.8701, 0.0341, 0.0033], ["O", 0.0826, 0.5521, 0.7795], ["O", 0.5787, 0.8568, 0.8514], ["O", 0.0054, 0.489, 0.0021], ["O", 0.5473, 0.4769, 0.5184], ["Sc", 0.6345, 0.3736, 0.7771], ["Sc", 0.3017, 0.3375, 0.0303], ["Sc", 0.6993, 0.578, 0.9294], ["Sc", 0.7139, 0.9859, 0.0889], ["O", 0.2569, 0.6919, 0.6061], ["O", 0.2378, 0.2143, 0.6672], ["Sc", 0.8407, 0.3456, 0.5734], ["Sc", 0.9208, 0.6613, 0.7293], ["O", 0.0246, 0.5815, 0.2539], ["Sc", 0.388, 0.7578, 0.4664], ["O", 0.9711, 0.911, 0.4699], ["Sc", 0.1808, 0.5779, 0.9403], ["O", 0.0922, 0.9981, 0.944], ["O", 0.7705, 0.7355, 0.6447], ["O", 0.7106, 0.2567, 0.4477], ["Sc", 0.1459, 0.9913, 0.3517], ["Sc", 0.4189, 0.9192, 0.184], ["O", 0.3148, 0.4634, 0.8867], ["Sc", 0.9449, 0.6556, 0.0774], ["O", 0.687, 0.3862, 0.9531], ["O", 0.7392, 0.2382, 0.7016], ["O", 0.4747, 0.115, 0.4519], ["O", 0.5156, 0.0224, 0.6759], ["O", 0.2615, 0.8953, 0.4804], ["O", 0.5852, 0.573, 0.2821], ["Sc", 0.3696, 0.457, 0.4582], ["O", 0.8541, 0.695, 0.9006], ["O", 0.3162, 0.4636, 0.6409], ["O", 0.7936, 0.4835, 0.7208], ["Sc", 0.909, 0.8927, 0.2857], ["Sc", 0.1124, 0.2481, 0.53], ["Lu", 0.4711, 0.0407, 0.8665], ["O", 0.329, 0.6133, 0.357], ["O", 0.5178, 0.0961, 0.1982], ["O", 0.966, 0.1754, 0.7489], ["Sc", 0.4767, 0.7695, 0.9744], ["O", 0.9075, 0.262, 0.9719], ["O", 0.9634, 0.3103, 0.2185], ["Sc", 0.1112, 0.8316, 0.5887]]}, "structure_after_r2scan": {"lattice_angstrom": [[10.768, -0.141, -0.23], [-0.141, 10.954, 0.141], [-0.23, 0.141, 10.864]], "sites_fractional": [["O", 0.507, 0.723, 0.6076], ["Sc", 0.5733, 0.2505, 0.0705], ["O", 0.6475, 0.1113, 0.9639], ["O", 0.2689, 0.0187, 0.2273], ["O", 0.0085, 0.6573, 0.5512], ["O", 0.4867, 0.8782, 0.3643], ["Sc", 0.6024, 0.0213, 0.3722], ["Sc", 0.8481, 0.1888, 0.3084], ["Sc", 0.3587, 0.1829, 0.2964], ["Sc", 0.4341, 0.5558, 0.1828], ["Sc", 0.192, 0.6954, 0.2137], ["Sc", 0.1427, 0.5334, 0.6005], ["Sc", 0.6324, 0.3975, 0.3537], ["O", 0.4153, 0.2258, 0.9396], ["O", 0.3613, 0.7403, 0.1496], ["O", 0.0977, 0.0261, 0.6227], ["Sc", 0.6548, 0.8831, 0.6882], ["O", 0.1653, 0.2696, 0.896], ["O", 0.8052, 0.732, 0.3394], ["Sc", 0.9275, 0.8801, 0.9064], ["O", 0.1764, 0.4114, 0.4307], ["O", 0.434, 0.3553, 0.3382], ["Sc", 0.813, 0.1355, 0.8585], ["Lu", 0.0046, 0.3658, 0.8278], ["O", 0.9349, 0.1934, 0.4816], ["O", 0.5893, 0.8518, 0.1324], ["O", 0.5589, 0.6263, 0.0448], ["O", 0.0411, 0.8114, 0.7694], ["O", 0.8115, 0.4667, 0.4257], ["Sc", 0.3885, 0.6223, 0.7362], ["Sc", 0.9064, 0.0356, 0.596], ["Sc", 0.6852, 0.6968, 0.196], ["O", 0.7581, 0.0206, 0.2644], ["Sc", 0.8481, 0.383, 0.0848], ["O", 0.2869, 0.9903, 0.778], ["O", 0.3776, 0.9358, 0.9989], ["O", 0.113, 0.7339, 0.027], ["O", 0.708, 0.008, 0.5389], ["Sc", 0.1254, 0.4094, 0.2443], ["O", 0.4694, 0.3893, 0.1107], ["Sc", 0.3406, 0.3265, 0.7731], ["O", 0.2211, 0.1496, 0.4226], ["Sc", 0.6505, 0.6028, 0.6059], ["Sc", 0.9218, 0.608, 0.3908], ["O", 0.0843, 0.8185, 0.2819], ["Sc", 0.1358, 0.1082, 0.7882], ["O", 0.8424, 0.8159, 0.1101], ["Lu", 0.0507, 0.1441, 0.0791], ["O", 0.3206, 0.7157, 0.8771], ["O", 0.0207, 0.3833, 0.619], ["Lu", 0.3249, 0.0561, 0.5849], ["O", 0.82, 0.9666, 0.7668], ["O", 0.4986, 0.2645, 0.7108], ["Sc", 0.2193, 0.8705, 0.9074], ["O", 0.7857, 0.5592, 0.1116], ["O", 0.9946, 0.0619, 0.2498], ["O", 0.2416, 0.5125, 0.1248], ["O", 0.7188, 0.2959, 0.1966], ["O", 0.2125, 0.2613, 0.1682], ["O", 0.5728, 0.5557, 0.7773], ["Sc", 0.6007, 0.1647, 0.5881], ["O", 0.8752, 0.0262, 0.0008], ["O", 0.0844, 0.5504, 0.7775], ["O", 0.5848, 0.8627, 0.8625], ["O", 0.0018, 0.4888, 0.9987], ["O", 0.5698, 0.4523, 0.5288], ["Sc", 0.6395, 0.3787, 0.7632], ["Sc", 0.3062, 0.3438, 0.0295], ["Sc", 0.6895, 0.5772, 0.9366], ["Sc", 0.7183, 0.9752, 0.0848], ["O", 0.2528, 0.6952, 0.6135], ["O", 0.2394, 0.2183, 0.6634], ["Sc", 0.8404, 0.3422, 0.5631], ["Sc", 0.917, 0.6561, 0.7277], ["O", 0.0329, 0.577, 0.2461], ["Sc", 0.38, 0.7649, 0.4718], ["O", 0.9677, 0.9127, 0.4705], ["Sc", 0.1818, 0.5823, 0.9408], ["O", 0.0961, 0.0001, 0.9432], ["O", 0.767, 0.7396, 0.6476], ["O", 0.7028, 0.2407, 0.4395], ["Sc", 0.1437, 0.9905, 0.3497], ["Sc", 0.4148, 0.9253, 0.1874], ["O", 0.3203, 0.4737, 0.8845], ["Sc", 0.9434, 0.6518, 0.0734], ["O", 0.6909, 0.3888, 0.9436], ["O", 0.7412, 0.2426, 0.6994], ["O", 0.4677, 0.1214, 0.4535], ["O", 0.5151, 0.018, 0.6765], ["O", 0.2544, 0.8995, 0.4868], ["O", 0.5858, 0.5722, 0.2919], ["Sc", 0.3797, 0.4611, 0.4627], ["O", 0.8511, 0.6907, 0.8994], ["O", 0.324, 0.4688, 0.6419], ["O", 0.7988, 0.4879, 0.7008], ["Sc", 0.9051, 0.8867, 0.2918], ["Sc", 0.1131, 0.2519, 0.5236], ["Lu", 0.4725, 0.0489, 0.8642], ["O", 0.33, 0.6176, 0.3645], ["O", 0.5097, 0.1055, 0.2041], ["O", 0.9645, 0.1723, 0.749], ["Sc", 0.4774, 0.7791, 0.9842], ["O", 0.9105, 0.2576, 0.97], ["O", 0.9686, 0.3066, 0.2158], ["Sc", 0.1059, 0.8318, 0.5916]]}, "run_times": ["r²SCAN and HSE06 on the channel's crystal in our DFT code (4 atoms): 11 s on 16 vCPUs (Intel Xeon).", "melt and quench of the insulator on the channel with PET-MAD, 10 runs (287 atoms): 831 to 2,193 s each on 16 vCPUs (AMD EPYC, Intel Xeon).", "r²SCAN relaxation of the stack in our DFT code, 10 runs (377 atoms): 356 to 1,057 s each on 16 vCPUs (AMD EPYC, Intel Xeon).", "melt, quench and vibrations of the glass with PET-MAD, on its energy's gradient, 6 runs (105 atoms): 2,833 to 3,141 s each on 4 vCPUs (AMD EPYC).", "r²SCAN relaxation of the glass in our DFT code, 6 runs (105 atoms): 116 to 1,113 s each on 16 vCPUs (AMD EPYC, Intel Xeon).", "levels of the glass in our DFT code, once with HSE06 and twice with dielectric-dependent PBE0, 6 runs (105 atoms): 228 to 482 s each on 16 vCPUs (AMD EPYC, Intel Xeon)."]}